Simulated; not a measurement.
{"formula": "SrCaMgSbAs", "space_group": "Cmc2_1", "property": "effective masses", "method": {"name": "r²SCAN+rVV10 without spin–orbit coupling or phonons, as the bare bands' conductivity masses, averaged over each edge's carriers at 300 K", "program": "The DFT code and BoltzTraP2 26.3.1", "known_error": "In our tests against HSE06 with spin–orbit coupling, r²SCAN's mean masses were 8% off for the electrons of 12 semiconductors and 13% off for the holes of nine, which were mostly too light."}, "notes": ["A carrier's mass is the harmonic mean over directions.", "The distance to the next band is the least at one k-point, among the states within 0.1 eV of the edge.", "Spin–orbit coupling on its heavy atoms can change the masses markedly.", "Coordinates of k are in the reciprocal axes of the conventional cell.", "The remaining notes are on the crystal's structure and ground state.", "The gap in r²SCAN+rVV10 is typically 20 to 30% too narrow, by our tests."], "structure": {"cell": {"a": 4.46, "b": 16.428, "c": 8.04}, "sites": [["Sr", "4a", 0, 0.0456, 0], ["Ca", "4a", 0, 0.2106, 0.3671], ["Mg", "4a", 0, 0.3988, 0.1557], ["Sb", "4a", 0, 0.432, 0.8004], ["As", "4a", 0, 0.1796, 0.7333]], "relaxed_in": "r²SCAN+rVV10", "starting_structure": "a calculated one from the Open Quantum Materials Database"}, "values": {"electron_mass_mₑ": 0.38, "electron_masses_by_direction_mₑ": {"along a": 0.16, "along c": 1.0, "along b": 1.2}, "electron_density_of_states_mass_mₑ": 0.56, "effective_density_of_conduction_states_at_300_K_per_cm3": 1e+19, "conduction_bottom_at": "zone-boundary point k = (0, 1, 0)", "distance_to_the_next_conduction_band_eV": 0.59, "hole_mass_mₑ": 0.89, "hole_masses_by_direction_mₑ": {"along a": 0.41, "along c": 2.1, "along b": 2.2}, "hole_density_of_states_mass_mₑ": 1.3, "effective_density_of_valence_states_at_300_K_per_cm3": 3.7e+19, "valence_top_at": "Γ", "distance_to_the_next_valence_band_eV": 0.04}, "ground_state": {"method": "r²SCAN+rVV10", "program": "dft", "energy_above_hull_meV_per_atom": 41, "magnetic_order": "none"}, "run_times": {"this_property": ["r²SCAN+rVV10 single point with band energies, 6 runs (10 atoms, 45 k-points): from 11 s (bands at 45 k-points) to 30 s (bands at 182 k-points) on 16 vCPUs (AMD EPYC), summing to 1.8 min.", "BoltzTraP2, band interpolation and Boltzmann transport (10 atoms, 6 bands, 707 irreducible k-points): 16 s on 4 vCPUs (Intel Xeon).", "Together these used 29 vCPU-minutes."]}}